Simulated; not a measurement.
{"formula": "CaSn2F6", "space_group": "C2/c", "property": "spin–orbit splittings at the band edges", "method": {"name": "r²SCAN with spin–orbit coupling", "program": "dft", "known_error": "In our tests on 11 semiconductors with no atom heavier than tellurium, r²SCAN's split-off energies were typically 5% under the measured ones (in Carrier and Wei, arXiv:cond-mat/0403409), while its gaps are usually too narrow, and its spin splittings have had only one test against measurement (Sakano et al., arXiv:1205.3005)."}, "notes": ["The bands, and so the gap, were made self-consistent with spin–orbit coupling, with no atom moved.", "The crystal has an inversion, which with time reversal keeps every level twofold, so no band's spins are split.", "Coordinates of k are in the reciprocal axes of the conventional cell.", "The remaining notes are on the crystal's structure and ground state.", "The gap of a halide in r²SCAN is typically 25 to 35% too narrow, by our tests."], "caution": "The crystal's structure or ground state is in some doubt; see the notes after the results.", "structure": {"cell": {"a": 9.589, "b": 11.355, "c": 5.37, "beta": 103.34}, "sites": [["Ca", "4e", 0, 0.1215, 0.25], ["Sn", "8f", 0.1749, 0.3873, 0.1035], ["F", "8f", 0.1268, 0.3023, 0.4141], ["F", "8f", 0.14, 0.0409, 0.6177], ["F", "8f", 0.1357, 0.1971, -0.0191]], "relaxed_in": "r²SCAN", "starting_structure": "a calculated one from the Alexandria database"}, "values": {"r²SCAN_gap_without_the_coupling_eV": 3.94, "r²SCAN_gap_with_the_coupling_eV": 3.92, "valence_top_at": "Γ", "conduction_bottom_at": "near k = (0.08, 0, 0.25)", "valence_spin_splitting_meV": 0, "valence_spin_splitting_coefficient_α_eV_Å": 0, "conduction_spin_splitting_meV": 0, "conduction_spin_splitting_coefficient_α_eV_Å": 0}, "ground_state": {"method": "r²SCAN", "program": "dft", "energy_above_hull_meV_per_atom": 47, "magnetic_order": "none"}, "notes_on_the_results": {"notes": ["Without the coupling, neither edge is a threefold level that lies clear of the other bands, so no split-off energy is given.", "The remaining notes are on the crystal's structure and ground state.", "The crystal's relaxation moved far from the starting structure.", "The crystal lies 47 meV per atom above another structure of this formula, a measured one (COD 1526708) in space group P-1."]}, "run_times": {"this_property": ["r²SCAN+SOC single point with band energies (18 atoms, 36 k-points, with a search for the band edges over many further k-points): 20 s on 16 vCPUs (AMD EPYC)."]}}